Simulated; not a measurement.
{"material": "amorphous SiO₂/largely crystalline HfO₂ with an oxide layer of 50% Ba and 50% Ta", "family": "dipole layers between amorphous silica and largely crystalline hafnia", "design": {"dopant": "Ta", "codopant": "Ba", "share": 50}, "added_cations_1e14_per_cm2": {"Ba": 3.63, "Ta": 3.63}, "method": "Learned potentials made this structure. NEP89 quenched the two films, and PET-MAD relaxed them, and then, with every mass set to 25 u, melted the middle of the stack at 5000 K, held it at 3200 K for 4.5 ps, cooled it to 1400 K in 9 ps and then to 100 K, and relaxed it. r²SCAN at 500 eV (PAW, Γ point, dipole correction) then relaxed it for up to 12 steps, towards 0.12 eV/Å. Atoms tagged 0 stayed where the potentials put them, and those tagged 2 moved as one body. The undoped stacks' and crystalline oxides' values were calculated beforehand in the DFT code, with the same PAW files. A threshold shift is the vacuum step of a blank, which is the same stack with a layer of HfO₂, less this stack's.", "check_against_measurements": "This method missed its check: for six elements, differences between mean shifts were 0.32 V off, where 0.25 was allowed and predicting no change gives 0.44. That supports a large change's direction, and not its size. The other quantities are unchecked. No measured shift was compared for Ba.", "limits": "There is no silicon channel, gate metal or fixed charge, and the layer was put at the interface by hand. The potentials have no explicit long-range electrostatics. PET-MAD's energies favour large dipoles more than r²SCAN's do, so it probably exaggerates differences between layers. The slab's free faces can set its gap. The melt's height is fixed by an assumed volume for each oxide, which the added thickness mostly repeats.", "note": "This is one small glass. Its step scatters from glass to glass by 0.6 to 1.2 V, depending on the layer, so only the mean of many is a prediction. A state's shares are as the DFT code divides it among the atoms, and another division would give other shares.", "zero_of_the_shifts": "The blank only adds HfO₂ to HfO₂, which should shift nothing, yet its vacuum step lies 0.26 ± 0.05 V from that of the stack with no layer, for an unknown cause. So the zero of these shifts is unsure by about that much, and those from the blank were mostly more negative than the measured ones.", "threshold_shift_of_all_cells_V": {"mean": -0.731, "standard_error": 0.082, "cells": 128, "mean_from_the_stack_with_no_layer": -0.466}, "r2SCAN": {"vacuum_step_hafnia_less_silica_eV": -0.03, "slab_gap_eV": 3.084, "highest_filled_state_shares": {"O": 0.96, "Si": 0.0, "Hf": 0.04, "Ta": 0.0, "Ba": 0.0}, "lowest_empty_state_shares": {"O": 0.36, "Si": 0.01, "Hf": 0.04, "Ta": 0.58, "Ba": 0.01}, "threshold_shift_V": -0.766, "largest_force_left_eV_per_angstrom": 0.112, "dopants": {"Ba": {"effective_coordination_number": 5.23, "oxygen_bond_angstrom": 2.732, "share_of_its_oxygens_on_Si": 0.32, "share_of_its_oxygens_on_Hf": 0.77}, "Ta": {"effective_coordination_number": 4.8, "oxygen_bond_angstrom": 1.927, "share_of_its_oxygens_on_Si": 0.21, "share_of_its_oxygens_on_Hf": 0.68}}, "Si_O_Si_bridges": 43, "oxygens_on_one_Si": 11, "O_O_bonds": 0}, "structure_from_the_learned_potentials": {"cell_angstrom": [10.5, 10.5, 30.0], "elements": "O Si O O Si O O O Si O O O Si Si O O Si O O Si Si Si O O O O O O O Si Si O O Si O Si Si O Si O O O O O O O Si O O Si O Si O Si O Si O O O Si O O O Si O O Si Si O O O O O O Hf O O Hf O Hf O Hf O O Hf O O O O O O Hf O O Hf Hf O O Hf O Hf O O O O O O Hf Hf Hf O Hf O Hf Hf O Hf O O O O Hf O O O Hf Hf O O Hf O O O Hf O O Hf O O O Hf O O O O Ta Ba Ta O O O O O O Ba O Ta O Ta Ba Ba O O O O O", "tags": "1110100111100111100000000110110111001101000010001111101001101001000010112221222212112121221121211111221121111122211211221122122112221211122212211111111111111111111111", "positions_angstrom": [[8.577, 7.746, 16.169], [0.174, 0.002, 11.558], [5.957, 6.147, 9.383], [5.727, 4.44, 7.488], [4.004, 8.232, 11.762], [9.86, 3.636, 6.089], [4.069, 10.345, 7.827], [9.627, 9.707, 10.471], [9.434, 0.744, 16.761], [6.77, 3.777, 9.801], [7.585, 8.618, 13.916], [3.89, 1.062, 5.485], [5.192, 7.603, 6.273], [7.26, 2.195, 9.738], [1.933, 4.087, 12.574], [3.223, 5.744, 9.397], [1.583, 6.048, 9.424], [2.062, 2.992, 5.838], [9.553, 6.292, 6.247], [6.739, 4.906, 8.646], [4.602, 10.347, 6.282], [10.162, 10.208, 6.715], [0.714, 2.523, 8.025], [4.682, 3.587, 5.401], [3.867, 2.398, 7.743], [1.807, 0.222, 12.113], [8.632, 10.262, 15.723], [0.279, 1.008, 5.917], [8.723, 2.123, 8.985], [8.65, 8.795, 9.567], [3.622, 2.554, 6.124], [0.879, 4.806, 10.193], [6.215, 9.112, 16.181], [7.691, 8.952, 15.54], [6.201, 0.14, 6.45], [4.479, 6.776, 9.117], [1.055, 7.527, 11.883], [9.828, 3.56, 12.038], [4.22, 1.172, 8.769], [3.523, 1.188, 10.265], [7.399, 4.626, 5.513], [4.439, 8.884, 5.575], [8.222, 4.952, 7.96], [5.248, 6.187, 5.478], [5.885, 1.427, 9.193], [1.017, 6.368, 7.954], [5.783, 4.693, 5.896], [9.318, 7.638, 8.582], [0.298, 8.853, 12.401], [0.623, 4.552, 11.809], [4.232, 9.796, 12.015], [3.33, 0.653, 11.84], [7.68, 1.874, 11.27], [8.778, 4.847, 6.413], [7.754, 8.038, 10.74], [7.301, 9.563, 6.952], [8.658, 9.953, 6.174], [1.266, 7.404, 10.278], [3.768, 0.726, 16.445], [10.303, 7.266, 7.338], [5.896, 1.879, 16.009], [10.142, 0.188, 8.269], [4.367, 7.405, 7.643], [8.86, 2.23, 12.365], [7.586, 9.566, 8.555], [0.325, 8.695, 6.684], [10.347, 1.604, 9.036], [0.586, 2.57, 6.409], [8.007, 2.558, 13.676], [6.732, 8.081, 6.55], [9.742, 0.867, 12.612], [4.208, 7.964, 10.181], [8.792, 9.398, 22.585], [5.293, 6.676, 22.784], [1.794, 8.15, 24.17], [6.618, 8.073, 20.654], [3.535, 1.754, 24.594], [0.04, 0.313, 23.064], [5.286, 4.146, 22.587], [0.04, 5.562, 23.071], [10.167, 5.74, 20.718], [5.295, 8.149, 24.174], [1.572, 3.418, 20.212], [4.899, 3.865, 14.612], [7.041, 0.312, 23.071], [3.711, 5.752, 20.73], [7.039, 1.751, 24.599], [0.513, 0.584, 16.396], [0.043, 9.445, 24.537], [1.791, 6.675, 22.782], [2.924, 8.623, 16.77], [7.492, 4.205, 19.271], [1.79, 1.426, 22.778], [3.432, 2.294, 19.035], [8.787, 2.898, 24.175], [1.991, 1.402, 20.435], [5.197, 7.37, 12.465], [3.902, 3.477, 16.952], [8.753, 1.186, 20.064], [1.617, 5.597, 18.732], [1.787, 2.897, 24.171], [7.046, 9.445, 24.547], [7.105, 6.381, 18.646], [8.554, 4.828, 15.373], [3.542, 7.006, 24.594], [4.27, 5.925, 18.046], [2.959, 5.828, 15.391], [5.364, 2.298, 18.09], [2.02, 1.678, 17.294], [7.736, 6.025, 16.71], [0.039, 1.751, 24.595], [3.541, 5.562, 23.069], [8.792, 6.676, 22.783], [5.424, 9.795, 20.453], [3.253, 4.416, 19.264], [8.79, 1.428, 22.782], [7.532, 3.108, 15.491], [0.088, 0.747, 20.914], [3.545, 9.448, 24.545], [0.044, 7.003, 24.598], [7.124, 2.223, 19.084], [8.504, 7.24, 20.623], [5.298, 9.396, 22.589], [5.291, 1.424, 22.785], [5.349, 4.064, 19.41], [8.794, 8.149, 24.172], [7.04, 5.561, 23.072], [9.664, 8.326, 19.693], [3.973, 1.622, 13.052], [3.54, 0.312, 23.068], [7.03, 4.194, 24.548], [1.797, 9.397, 22.584], [4.59, 8.372, 19.175], [5.287, 2.9, 24.173], [7.122, 0.291, 20.92], [3.589, 0.21, 20.963], [5.427, 6.528, 19.835], [8.781, 4.148, 22.59], [7.045, 7.002, 24.599], [1.787, 4.146, 22.588], [4.57, 9.424, 17.275], [0.033, 4.194, 24.544], [3.536, 4.197, 24.545], [9.128, 0.428, 18.306], [5.317, 0.311, 18.661], [7.108, 7.525, 12.445], [0.669, 4.379, 15.247], [4.441, 5.281, 16.234], [2.633, 7.636, 12.421], [7.502, 5.852, 12.678], [5.966, 6.291, 15.758], [8.995, 2.255, 16.405], [1.731, 0.372, 18.793], [0.344, 6.139, 12.404], [1.649, 8.129, 19.791], [0.91, 3.25, 17.701], [0.161, 4.489, 19.288], [7.109, 5.492, 20.899], [4.134, 2.142, 14.991], [4.412, 4.471, 12.154], [1.115, 8.924, 15.172], [9.242, 3.17, 19.974], [0.465, 1.324, 10.46], [9.165, 5.024, 18.15], [2.321, 2.376, 15.216], [6.707, 4.087, 17.221]]}, "structure_after_r2SCAN": {"cell_angstrom": [10.5, 10.5, 30.0], "elements": "O Si O O Si O O O Si O O O Si Si O O Si O O Si Si Si O O O O O O O Si Si O O Si O Si Si O Si O O O O O O O Si O O Si O Si O Si O Si O O O Si O O O Si O O Si Si O O O O O O Hf O O Hf O Hf O Hf O O Hf O O O O O O Hf O O Hf Hf O O Hf O Hf O O O O O O Hf Hf Hf O Hf O Hf Hf O Hf O O O O Hf O O O Hf Hf O O Hf O O O Hf O O Hf O O O Hf O O O O Ta Ba Ta O O O O O O Ba O Ta O Ta Ba Ba O O O O O", "tags": "1110100111100111100000000110110111001101000010001111101001101001000010112221222212112121221121211111221121111122211211221122122112221211122212211111111111111111111111", "positions_angstrom": [[8.615, 7.574, 16.017], [0.172, -0.054, 11.553], [5.955, 6.144, 9.379], [5.727, 4.44, 7.488], [3.971, 8.148, 11.758], [9.86, 3.636, 6.089], [4.069, 10.345, 7.827], [9.663, 9.637, 10.462], [9.352, 0.584, 16.545], [6.798, 3.748, 9.77], [7.547, 8.435, 13.802], [3.89, 1.062, 5.485], [5.192, 7.603, 6.273], [7.27, 2.168, 9.646], [1.763, 3.952, 12.538], [3.216, 5.741, 9.382], [1.579, 6.028, 9.415], [2.062, 2.992, 5.838], [9.553, 6.292, 6.247], [6.739, 4.906, 8.646], [4.602, 10.347, 6.282], [10.162, 10.208, 6.715], [0.714, 2.523, 8.025], [4.682, 3.587, 5.401], [3.867, 2.398, 7.743], [1.802, 0.126, 12.012], [8.519, 10.082, 15.566], [0.279, 1.008, 5.917], [8.734, 2.149, 8.882], [8.644, 8.78, 9.56], [3.622, 2.554, 6.124], [0.852, 4.774, 10.138], [6.167, 8.815, 16.059], [7.64, 8.74, 15.417], [6.201, 0.14, 6.45], [4.479, 6.776, 9.117], [1.016, 7.463, 11.865], [9.712, 3.496, 11.893], [4.22, 1.172, 8.769], [3.527, 1.12, 10.241], [7.399, 4.626, 5.513], [4.439, 8.884, 5.575], [8.222, 4.952, 7.96], [5.248, 6.187, 5.478], [5.877, 1.426, 9.127], [1.017, 6.368, 7.954], [5.783, 4.693, 5.896], [9.318, 7.638, 8.582], [0.289, 8.783, 12.422], [0.51, 4.486, 11.73], [4.195, 9.704, 12.04], [3.325, 0.573, 11.801], [7.722, 1.67, 11.108], [8.778, 4.847, 6.413], [7.722, 8.005, 10.672], [7.301, 9.563, 6.952], [8.658, 9.953, 6.174], [1.237, 7.377, 10.263], [3.739, 0.442, 16.229], [10.303, 7.266, 7.338], [5.928, 1.56, 15.928], [10.142, 0.188, 8.269], [4.367, 7.405, 7.643], [8.824, 2.118, 12.234], [7.586, 9.566, 8.555], [0.325, 8.695, 6.684], [10.347, 1.604, 9.036], [0.586, 2.57, 6.409], [7.878, 2.42, 13.466], [6.732, 8.081, 6.55], [9.747, 0.812, 12.603], [4.19, 7.964, 10.166], [8.805, 9.027, 22.33], [5.306, 6.304, 22.53], [1.806, 7.778, 23.915], [6.629, 7.812, 20.389], [3.548, 1.382, 24.339], [0.052, -0.058, 22.809], [5.299, 3.775, 22.333], [0.052, 5.191, 22.816], [10.228, 5.483, 20.51], [5.308, 7.777, 23.92], [1.554, 3.168, 19.96], [5.202, 3.575, 14.523], [7.054, -0.06, 22.816], [3.67, 5.473, 20.486], [7.051, 1.38, 24.344], [0.424, 0.348, 16.16], [0.056, 9.073, 24.282], [1.804, 6.304, 22.528], [2.823, 8.357, 16.629], [7.49, 3.987, 19.038], [1.802, 1.054, 22.523], [3.427, 2.042, 18.815], [8.8, 2.527, 23.92], [1.995, 1.133, 20.212], [5.151, 7.248, 12.419], [3.993, 3.203, 16.722], [8.749, 0.965, 19.879], [1.609, 5.332, 18.425], [1.8, 2.526, 23.917], [7.059, 9.074, 24.293], [7.008, 6.118, 18.373], [8.561, 4.618, 15.166], [3.555, 6.634, 24.339], [4.243, 5.678, 17.795], [3.164, 5.445, 14.976], [5.371, 2.02, 17.945], [1.954, 1.358, 17.061], [7.8, 5.819, 16.522], [0.052, 1.379, 24.34], [3.553, 5.191, 22.814], [8.804, 6.304, 22.528], [5.423, 9.518, 20.22], [3.244, 4.162, 19.005], [8.802, 1.057, 22.527], [7.417, 2.956, 15.264], [0.09, 0.474, 20.674], [3.558, 9.076, 24.291], [0.057, 6.631, 24.344], [7.081, 2.0, 18.975], [8.528, 7.084, 20.503], [5.311, 9.024, 22.334], [5.304, 1.053, 22.53], [5.337, 3.858, 19.194], [8.806, 7.778, 23.917], [7.053, 5.189, 22.818], [9.69, 8.043, 19.457], [3.978, 1.548, 12.962], [3.553, -0.06, 22.813], [7.043, 3.822, 24.294], [1.81, 9.025, 22.33], [4.553, 8.093, 18.974], [5.3, 2.528, 23.919], [7.143, -0.026, 20.675], [3.578, -0.092, 20.717], [5.429, 6.25, 19.622], [8.794, 3.776, 22.336], [7.057, 6.63, 24.345], [1.8, 3.775, 22.334], [4.491, 9.14, 17.1], [0.045, 3.822, 24.29], [3.548, 3.825, 24.291], [9.095, 0.263, 18.098], [5.286, 0.033, 18.451], [7.071, 7.37, 12.329], [0.64, 4.097, 15.105], [4.575, 5.024, 16.024], [2.606, 7.501, 12.383], [7.483, 5.7, 12.511], [6.046, 6.077, 15.527], [8.926, 2.077, 16.154], [1.738, 0.082, 18.585], [0.279, 6.073, 12.345], [1.704, 7.812, 19.643], [0.894, 2.941, 17.483], [0.167, 4.254, 19.081], [7.165, 5.261, 20.648], [4.185, 1.922, 14.93], [4.19, 4.556, 12.365], [0.825, 8.505, 15.229], [9.25, 2.936, 19.693], [0.414, 1.315, 10.468], [9.172, 4.839, 17.932], [2.358, 2.185, 15.072], [6.697, 3.892, 17.018]]}, "run_times": ["melt and quench of 2 cells with the learned potential PET-MAD, 64 runs (166 atoms): 1,967 to 9,373 s each on 4 vCPUs (AMD EPYC, Intel Xeon).", "r²SCAN relaxation, 128 runs (166 atoms): 128 to 1,095 s each on 16 vCPUs (AMD EPYC, Intel Xeon).", "HSE06 single point, 4 runs (166 atoms): 546 to 1,048 s each on 16 vCPUs (AMD EPYC, Intel Xeon)."]}